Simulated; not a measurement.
{"fragment": "Si2H6", "formula": "Si2H6", "covered_by": "F*, 12 in the cell, or 11.8 a nm²", "face": "Ru(0001)", "about": "Part of a network of reactions for the thermal atomic layer deposition of Ru on itself. The slab was cut from the crystal at rev-vdW-DF2's lattice (a = 2.711, c = 4.276 Å), and is 6.4 Å thick, with its lowest 50% of atoms held. In rev-vdW-DF2's tests of this slab with Cl, CO and an adatom, a finer k-mesh than the energies' moved an energy of adsorption by up to 0.01 eV (0.5%), a wider cell (where the site was the same) by 0.01 eV (0.6%), and more held layers by 0.07 eV (3.3%), where the percentages are of those energies' mean size.", "method": "Plane-wave PAW DFT in our DFT code. rev-vdW-DF2 made the structures and vibrations, from starts that learned potentials proposed, and r²SCAN+rVV10, optB88-vdW and RPBE are single points on those structures. optB88-vdW is close kin to rev-vdW-DF2, so their agreement shows little. RPBE has no dispersion, so it binds large fragments too weakly, to the slab and to each other. A star marks what is adsorbed. Energies are electronic, with no zero-point energy unless they say so. PET-MAD ran with D3 dispersion. The slab is Ru64, with its lowest 32 atoms held, in a cell of 1.02 nm² by 25 Å, with a dipole correction. Its k-mesh is 2×2 shifted for structures and 3×3 shifted for energies, which are extrapolated from a Gaussian smearing of 0.2 eV. Each energy had a search for lower electronic states. rev-vdW-DF2's also tested for a magnet, and the other methods have spin only where it found one. In a bond or a structure the slab's atoms are marked (s) and the layer's (l), and z is from the slab's highest atom under the layer alone. Atoms count as bonded within 1.22 times the sum of their covalent radii plus 0.1 Å, and hollows of different stacking aren't told apart. Wavenumbers are with the slab held still, so by the reduced mass the stretch of a bond to one of its atoms is too low, by up to about half where that atom is much the lighter. The layer is held still too, so the stretch of a heavy atom's bond to one of its light atoms can be several times too low. The layer's copies are spectators, and whatever the equation names is added to them. Every structure has that same count, which stay whole on the slab but are arranged anew, and its energy is taken against the layer alone, as its own search arranged it, which needn't be the lowest way. What is added can squeeze the spectators into the rest of a small cell, which can cost more than on a wide face at this coverage. Only a metal atom that is added, bare or in a complex, may bond to spectators, and not if one of its ligands is their like. Any other bond to one counts as another species, and so as another step. Whether such a layer would form, or last at a process's temperature, isn't tested here.", "the_layer_alone_in_rev-vdW-DF2": {"copies_by_their_bonds": {"F to 3 Ru": 8, "F to 1 Ru": 4}}, "known_errors": ["Against 9 binding energies of H, O and small molecules on Ru, Rh and Ir, derived from measurements, the mean absolute error was 0.33 eV (29% of the mean size) in rev-vdW-DF2, 0.49 (43%) in r²SCAN+rVV10, 0.33 (29%) in optB88-vdW and 0.29 (25%) in RPBE. In rev-vdW-DF2, all of them were too strong. RPBE's error is mostly that of NH₃ and two alkanes, which it binds too weakly or not at all. In rev-vdW-DF2, 7 differences between them of over 0.2 eV (0.61 on average) were 25% off, and 100% had the right sign. So rev-vdW-DF2 missed our pass mark (0.2 eV and 25%, with differences under 50% off and 85% right in sign). Trends between faces are barely tested. No measured case had a halogen, a precursor or a large ligand, or was on Mo or a compound.", "That check is of clean faces. Among spectators only two values were checked, water's binding among O on Ru and CO's barrier to burning among O on Rh (with 0.44 of a layer, against the measured 0.5), and the mean absolute error was 0.18 eV (20% of the mean size) in rev-vdW-DF2, 0.33 (37%) in r²SCAN+rVV10, 0.18 (21%) in optB88-vdW and 0.27 (30%) in RPBE. These are too few for a pass.", "A lower arrangement may exist. A fragment that is no step's reactant has seldom had such a start.", "Of 161 random states and tops on covered faces, a search twice as long from another seed found one lower by over 0.1 eV for 29 (18%), by 1.12 eV at most, and only a higher one for 25. It found one for 1 of the 2 that had none.", "In 14 random cases with no spin in the narrower cells, VASP's r²SCAN+rVV10 gave the saddles' heights over their two ends within 0.008 eV of this program's on average (1.0% of their mean size), and 0.04 eV at worst."], "search": "The learned potential PET-MAD relaxed 56 starts, and then 32 changes to the lowest. The starts brought the free molecule down onto the layer or into a hole in it, so a lower form may lie behind a barrier. Some were set aside, as it broke up (6 starts); a spectator rose out of contact with the slab (1 start). Another learned potential relaxed the lowest again. DFT relaxed 6 of the proposed structures.", "reaction": "Si2H6(g) → Si2H6*", "its_energy_eV": {"covered": {"rev-vdW-DF2": -1.57, "r²SCAN+rVV10": -1.29, "optB88-vdW": -1.32, "RPBE": -0.19, "range": "1.38 eV, 126% of their mean size (0.28 eV without RPBE)", "signs": "agree"}}, "in_rev-vdW-DF2": {"bonded": "Si to 3 Ru; H to 1 Ru (×3)", "bonds_to_the_slab_Å": {"Si1–Ru(s)": [2.5, 2.5, 3.03], "H3–Ru(s)": [1.7], "H4–Ru(s)": [1.7], "H7–Ru(s)": [1.81]}, "own_bonds_Å": {"Si1–H2": 1.5, "Si1–H3": 1.73, "Si1–H4": 1.73, "Si1–Si5": 2.35, "Si5–H6": 1.48, "Si5–H7": 1.58, "Si5–H8": 1.48}, "bader_charge_e": 0.62, "bader_charges_e": {"Si1": 1.37, "H2": -0.56, "H3": -0.32, "H4": -0.32, "Si5": 2.06, "H6": -0.56, "H7": -0.49, "H8": -0.56}, "work_function_eV": {"the_layer_alone": 7.5, "with_it": 7.02}, "wavenumbers_cm-1": "79 128 173 176 260 367 407 427 491 494 556 589 676 703 863 990 1067 1095 1656 1680 1733 2113 2205 2241", "to_the_nearest_spectators_Å": ["H4–F(l) 2.39", "H3–F(l) 2.39", "Si5–F(l) 2.98"], "structure_Å": "Si1 0.00 0.00 2.02; H2 1.14 -0.66 2.73; H3 0.74 1.51 1.60; H4 -0.93 -1.40 1.60; Si5 -1.83 1.06 3.04; H6 -2.76 0.14 3.73; H7 -2.59 1.50 1.72; H8 -1.50 2.32 3.73; Ru(s) -0.80 -1.11 -0.07; Ru(s) 1.92 -1.11 -0.04; Ru(s) 0.56 1.25 -0.07; Ru(s) -2.15 1.24 -0.02; F(l) -2.14 -3.44 1.87; F(l) 1.91 3.58 1.87; F(l) -3.50 -1.12 1.87"}, "notes": ["On the clean face it relaxed to SiH2* + SiH* + 3 H*."], "doubts": ["Some of these results are doubtful; see the notes after them."], "notes_on_the_results": {"doubts": ["On PET-MAD 7 of 56 starts of Si2H6* broke up, so it may split where it reaches the slab, as most of those starts put it in a ready hole in the layer. Its state is only the lowest that stayed whole."]}, "run_times": ["a search for a fragment's layers with the learned potential PET-MAD (88 atoms): 1,569 s on 16 vCPUs (AMD EPYC).", "anneals by molecular dynamics, and relaxations with a learned potential, and not DFT (76 atoms): 120 s on one shared H100.", "relaxations with a learned potential, and not DFT, 2 runs (76 to 84 atoms): 1 to 2 s each on one shared H100.", "rev-vdW-DF2 relaxation of a slab in our DFT code, 10 runs (76 to 84 atoms): 44 to 202 s each on 16 vCPUs (AMD EPYC, Intel Xeon).", "rev-vdW-DF2 single point on a slab in our DFT code, with a search for lower electronic states, 6 runs (76 to 84 atoms): 115 to 960 s each on 16 vCPUs (AMD EPYC, Intel Xeon).", "a search for a fragment's poses with the learned potential PET-MAD (72 atoms): 152 s on 16 vCPUs (AMD EPYC).", "a search for a fragment's poses among spectators with the learned potential PET-MAD (84 atoms): 467 s on 16 vCPUs (Intel Xeon).", "r²SCAN+rVV10 single point on a slab in our DFT code, with a search for lower electronic states, 3 runs (76 to 84 atoms): 130 to 258 s each on 16 vCPUs (AMD EPYC, Intel Xeon).", "optB88-vdW single point on a slab in our DFT code, with a search for lower electronic states, 3 runs (76 to 84 atoms): 68 to 250 s each on 16 vCPUs (Intel Xeon).", "RPBE single point on a slab in our DFT code, with a search for lower electronic states, 3 runs (76 to 84 atoms): 51 to 170 s each on 16 vCPUs (AMD EPYC, Intel Xeon).", "rev-vdW-DF2 force constants of an adsorbate by finite differences in our DFT code, 2 runs (84 atoms): 310 to 1,596 s each on 16 vCPUs (AMD EPYC, Intel Xeon).", "rev-vdW-DF2 relaxation with a molecule's height held in our DFT code, with the learned potential PET-MAD choosing the steps, 2 runs (84 atoms): 230 to 326 s each on 16 vCPUs (AMD EPYC, Intel Xeon)."]}